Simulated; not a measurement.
{"formula": "Rb4IBr3", "space_group": "Cmmm", "property": "relaxed structure and formation energy", "method": {"name": "r²SCAN+rVV10", "program": "dft"}, "notes": ["A learned potential took the relaxation's first steps, and DFT finished it. No distortion of lower symmetry was looked for, except any that an order of spins or orbitals brings, so the crystal may be unstable against one.", "The values with spin–orbit coupling rest on a further run, with no atom moved. All the others leave it out.", "The hull is built from a list of measured and predicted phases of these elements, in the same method. Most of those were relaxed by a learned potential and then loosely by DFT, which in a few left the potential's cell as it was.", "A label such as Rb1 counts that element's sites, in the structure's order.", "The formation energy is relative to bcc Rb, solid I₂ and solid Br₂.", "Our list of phases has no other structure of this formula, so none was compared.", "The gap of a halide in r²SCAN+rVV10 is typically 25 to 35% too narrow, by our tests.", "With spin–orbit coupling a gap in r²SCAN+rVV10 is usually too narrow, so it needn't be nearer the real one than the gap without."], "structure": {"cell": {"a": 9.853, "b": 13.933, "c": 4.925}, "sites": [["Rb", "4g", 0.2379, 0, 0], ["Rb", "4j", 0, 0.2442, 0.5], ["I", "2c", 0.5, 0, 0.5], ["Br", "2d", 0, 0, 0.5], ["Br", "4e", 0.25, 0.25, 0]], "relaxed_in": "r²SCAN+rVV10", "before_relaxation": {"source": "a calculated one from the Alexandria database", "space_group": "Cmmm", "cell": {"a": 10.165, "b": 14.244, "c": 4.985}, "sites": [["Rb", "4g", 0.2364, 0, 0], ["Rb", "4j", 0, 0.2441, 0.5], ["I", "2c", 0.5, 0, 0.5], ["Br", "2d", 0, 0, 0.5], ["Br", "4e", 0.25, 0.25, 0]]}}, "values": {"formation_energy_eV_per_atom": -1.906, "energy_above_hull_meV_per_atom": 10, "cohesive_energy_eV_per_atom": 3.06, "band_gap_eV": 4.45, "gap_is_direct": true, "least_direct_gap_eV": 4.45, "density_g_per_cm3": 3.48, "volume_Å3_per_atom": 42.26, "magnetic_order": "none", "formation_energy_with_spin_orbit_eV_per_atom": -1.901, "band_gap_with_spin_orbit_eV": 4.22, "least_direct_gap_with_spin_orbit_eV": 4.22, "dimensions_of_bonding": 3, "is_polar": false, "nearest_neighbours_Å": {"Rb–Br": 3.4, "Rb–I": 3.56}, "neighbours": {"Rb1": "4 Br (2 at 3.40 and 2 at 3.49 Å) and 2 I at 3.57 Å [RbBr₄I₂ octahedron]", "Rb2": "5 Br (1 at 3.40 and 4 at 3.48 Å) and 1 I at 3.56 Å [RbBr₅I octahedron]", "I": "6 Rb (2 at 3.56 and 4 at 3.57 Å)", "Br1": "6 Rb at 3.40 Å", "Br2": "6 Rb (4 at 3.48 and 2 at 3.49 Å)"}, "lowest_mixture_of_other_formulas": [{"formula": "RbBr", "space_group": "Pm-3m", "share_of_atoms": 0.75, "formation_energy_eV_per_atom": -1.985, "structure_is_from": "the Materials Project"}, {"formula": "RbI", "space_group": "Fm-3m", "share_of_atoms": 0.25, "formation_energy_eV_per_atom": -1.71, "structure_is_from": "the Materials Project"}], "energy_above_that_mixture_meV_per_atom": 10}, "notes_on_the_results": {"notes": ["The RbBr in the mixture lies 3 meV per atom below its usual form, which is in space group Fm-3m (COD 9009737).", "The relaxed crystal is itself among the listed phases, one from Alexandria.", "No moments survive from a start with parallel spins.", "The band gap is direct, at Γ."], "on_the_method": {"known_error": "On compounds with a large volume per atom in our tests, it missed measured formation enthalpies by 0.06 eV per atom and volumes by 1.7% on average. Its competing phases and elements may have used any of our builds. Put on one zero, their energies agreed within 0.13 meV per atom in nine of ten, but about one magnetic run in fifty ended in another state."}}, "run_times": {"relaxation_and_ground_state": ["The learned potential PET-MAD, first guess at the structure, which DFT may not use (8 atoms): 11 s on 4 vCPUs (Intel Xeon).", "r²SCAN+rVV10 single point, 2 runs (8 atoms): 6 s (16 k-points) and 16 s (32 k-points, spin-polarised) on 4 vCPUs.", "r²SCAN+rVV10 relaxation (8 atoms, 32 k-points, 5 steps): 12 s on 4 vCPUs (AMD EPYC).", "r²SCAN+rVV10 relaxation (8 atoms, 120 k-points, 2 steps): 6 s on 16 vCPUs (Intel Xeon).", "r²SCAN+rVV10 single point with band energies, 2 runs (8 atoms, 32 k-points): 6 s (bands at 4 k-points) and 17 s (bands at 45 k-points) on 4 vCPUs.", "r²SCAN+rVV10+SOC single point with band energies, 2 runs (8 atoms, 16 k-points): 5 s (bands at 9 k-points) and 6 s (with a search for the band edges over many further k-points) on 16 vCPUs.", "Together these used 9.1 vCPU-minutes."]}}